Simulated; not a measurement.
{"reaction": "Nb(NtBu)I3 → Nb(NtBu)I2 + I", "what": "Loss of I from (tert-butylimido)triiodoniobium as a radical, in the gas", "ligands": {"NtBu": "tert-butylimido"}, "about": "Each species is calculated as one uncharged molecule in vacuum, in its lowest form found, whatever its form in a real solid, liquid or vapour. Molecules are chosen to fill series, and some have never been made.", "series": ["Loss of I from M(NtBu)I3 as a radical, in the gas", "Loss of X from Nb(NtBu)X3 as a radical, in the gas"], "method": {"program": "The DFT code, in Gaussian basis sets, with all electrons and scalar relativity (X2C).", "structures": "Shapes, conformers and spins were searched with the learned potential OrbMol-v2. The lowest few of each spin were then relaxed in PBE0-D3(BJ), which also gave the harmonic vibrations. That used x2c-TZVPPall on C and H, and the energies' basis on other atoms.", "energies": "Single points on those structures, each with a search for lower electronic states, in x2c-TZVPPall (quadruple zeta from K on) with added diffuse functions, and with no counterpoise correction. Open shells are unrestricted, and so is a singlet where that lowers it. Each species has the spin that is lowest in ωB97M-V, which is the main method. ωB97M(2) is a double hybrid. Its second-order term can fail badly for a partly filled d shell, above all in the first row.", "CCSD(T)": "On restricted Hartree–Fock orbitals, in x2c-TZVPPall, plus MP2's change on going to x2c-QZVPPall with added diffuse functions. Hf to Hg instead have cc-pwCVTZ-PP and cc-pwCVQZ-PP, with core potentials. The valence is correlated, with any shells just under it, and the rest is frozen. It isn't extrapolated to a complete basis.", "thermal_terms": "An ideal gas at 1 bar, of rigid rotors with PBE0-D3(BJ)'s unscaled harmonic vibrations. The entropy of modes under about 100 cm⁻¹ is damped by Grimme's formula. Only one conformer counts, so entropies and free energies of floppy molecules are rough. All the methods share these terms, and the spin–orbit shift.", "charges_and_bond_orders": "Intrinsic charges and spin populations come from the DFT code's own form of intrinsic atomic orbitals, and bond orders are Wiberg–Mayer indices in similar orbitals.", "spin_orbit_coupling": "Its shift is that of self-consistent two-component PBE0, in a triple-zeta basis with spin–orbit core potentials on heavy atoms. A light degenerate radical has its first-order lowering instead, and a free F, Cl or Br atom has its hydride's shift plus that lowering (an atom's from the DFT code's built-in PBE atom)."}, "check_against_measurements": "This reaction counts as unchecked, as the check had too few cases like it. On 30 measured transition metals' bond enthalpies (nearly all to F, Cl or methyl, and none of them to Zr or Hf), ωB97M-V is off by a mean of 18 kJ/mol (4.8%), and passes the marks that were set beforehand.", "check_of_the_search": "Of 139 random reactions that were searched again, with 2.5 times the effort and other random starts, 0 of 263 species and 2 of 32 saddles came out over 4 kJ/mol lower. The largest fall in a barrier was 41 kJ/mol (13%). The reaction enthalpies moved by a mean of 0.1 kJ/mol (0.04%). That leaves out 1 whose repeat hadn't ended.", "doubts": ["Some of these results are doubtful; see the notes after them."], "products_less_reactants": {"enthalpy_at_298_K_kJ_per_mol": {"ωB97M-V": 283.4, "PBE0-D3(BJ)": 306.5, "r²SCAN-D4": 309.3, "ωB97M(2)": 314.6, "CCSD(T)": 308.8}, "agreement": "The 5 values agree on its sign. They span 31 kJ/mol, or 11% of ωB97M-V's.", "its_parts_kJ_per_mol": {"ωB97M-V electronic energy": 316.5, "spin–orbit shift": -31.1, "PBE0-D3(BJ) zero-point energy": -3.1, "heating to 298 K": 1.1}, "PBE0-D3(BJ)_entropy_at_298_K_J_per_mol_K": 161, "ωB97M-V_Gibbs_energy_at_1_bar_kJ_per_mol": {"298 K": 235, "500 K": 201, "700 K": 168}, "D3(BJ)_dispersion's_part_of_PBE0's_value_kJ_per_mol": 17.3}, "the_broken_bond_in_PBE0-D3(BJ)": {"ligand": "I", "distances_Å": {"Nb–I": 2.65}, "bond_order": 1.0, "relaxed_force_constant_N_per_m": 171, "ligand's_intrinsic_charge_e": -0.27, "ligand's_Bader_charge_e": -0.47, "electronic_energy_to_part_the_unrelaxed_fragments_kJ_per_mol": 354, "their_relaxation_afterwards_kJ_per_mol": {"the rest": -15, "the ligand": 0}}, "ceilings_on_the_rate": {"method": "A rough ceiling, as no path was searched: the equilibrium constant, times the rate at which the two products would rejoin if every collision of hard spheres 5 Å across did so, and at most kT/h. A barrier to rejoining, a change of spin or the need to line up makes the real rate lower, perhaps by powers of ten. It's the forward rate alone, in the high-pressure limit, so a small molecule at a reactor's pressure can be far slower, and a surface far faster. The rates aren't checked against measurements, and an error of 10 kJ/mol changes one 8-fold at 300 °C. The methods share their entropies, whose error can be tenfold too, and isn't in the spread.", "200 °C": {"log10_of_the_rate_per_s": {"ωB97M-V": -13.2, "PBE0-D3(BJ)": -15.7, "r²SCAN-D4": -16.0, "ωB97M(2)": -16.6, "CCSD(T)": -16.0}, "spread_across_methods_in_powers_of_ten": 3.5, "in_ωB97M-V": {"set_by": "the products' parting", "ΔH_kJ_per_mol": 283, "log10_of_the_prefactor_of_exp(−ΔH/RT)_per_s": 18.1}}, "300 °C": {"log10_of_the_rate_per_s": {"ωB97M-V": -7.7, "PBE0-D3(BJ)": -9.8, "r²SCAN-D4": -10.0, "ωB97M(2)": -10.5, "CCSD(T)": -10.0}, "spread_across_methods_in_powers_of_ten": 2.8, "in_ωB97M-V": {"set_by": "the products' parting", "ΔH_kJ_per_mol": 283, "log10_of_the_prefactor_of_exp(−ΔH/RT)_per_s": 18.1}}, "400 °C": {"log10_of_the_rate_per_s": {"ωB97M-V": -3.8, "PBE0-D3(BJ)": -5.6, "r²SCAN-D4": -5.9, "ωB97M(2)": -6.3, "CCSD(T)": -5.8}, "spread_across_methods_in_powers_of_ten": 2.4, "in_ωB97M-V": {"set_by": "the products' parting", "ΔH_kJ_per_mol": 282, "log10_of_the_prefactor_of_exp(−ΔH/RT)_per_s": 18.0}}}, "species": [{"species": "Nb(NtBu)I3", "name": "(tert-butylimido)triiodoniobium", "formula": "C4H9I3NNb", "spin": "singlet", "starts_relaxed": {"by the learned potential": 24, "by DFT, until clearly higher": 3}, "in_PBE0-D3(BJ)": {"bonds_to_the_centre": [{"ligand": "NtBu", "count": 1, "distances_Å": {"Nb–N": 1.711}, "bond_order": 2.24, "relaxed_force_constant_N_per_m": 778, "ligand's_intrinsic_charge_e": -0.11}, {"ligand": "I", "count": 3, "distances_Å": {"Nb–I": 2.65}, "bond_order": 1.0, "relaxed_force_constant_N_per_m": 171, "ligand's_intrinsic_charge_e": -0.27}], "angles_degrees": {"I–Nb–I": [114], "I–Nb–N": [105]}, "centre's_charge_e": {"intrinsic": 0.93, "Bader": 1.97}, "dipole_moment_D": 2.9, "highest_filled_level_eV": -7.45, "orbital_gap_eV": 4.55, "zero_point_energy_kJ_per_mol": 338.2, "entropy_at_298_K_J_per_mol_K": 518, "strongest_harmonic_infrared_bands_[cm⁻¹,km/mol]": [[275, 75], [521, 42], [1303, 252], [3056, 45], [3142, 88]], "atoms_Å": "Nb 0.000 0.000 0.000; C 0.762 3.817 -0.262; C -0.459 3.029 -0.728; C -1.718 3.503 -0.009; C -0.625 3.131 -2.241; N -0.249 1.646 -0.395; H 0.631 4.875 -0.498; H 0.897 3.714 0.815; H 1.664 3.458 -0.758; H -2.582 2.913 -0.318; H -1.907 4.551 -0.247; H -1.604 3.405 1.071; H 0.265 2.760 -2.751; H -1.482 2.543 -2.574; H -0.783 4.172 -2.527; I 0.093 -1.245 -2.337; I -2.093 -0.654 1.487; I 2.298 -0.032 1.317"}}, {"species": "Nb(NtBu)I2", "name": "(tert-butylimido)diiodoniobium", "formula": "C4H9I2NNb", "spin": "doublet", "⟨S²⟩_in_ωB97M-V": 0.757, "starts_relaxed": {"by the learned potential": 32, "by DFT, until clearly higher": 2}, "in_PBE0-D3(BJ)": {"bonds_to_the_centre": [{"ligand": "NtBu", "count": 1, "distances_Å": {"Nb–N": 1.72}, "bond_order": 2.25, "relaxed_force_constant_N_per_m": 746, "ligand's_intrinsic_charge_e": -0.17}, {"ligand": "I", "count": 2, "distances_Å": {"Nb–I": 2.67}, "bond_order": 0.92, "relaxed_force_constant_N_per_m": 158, "ligand's_intrinsic_charge_e": -0.36}], "angles_degrees": {"I–Nb–I": [138], "I–Nb–N": [111]}, "centre's_charge_e": {"intrinsic": 0.9, "Bader": 1.73}, "centre's_intrinsic_spin_population": 1.17, "dipole_moment_D": 2.59, "highest_filled_level_eV": -6.46, "orbital_gap_eV": 3.38, "zero_point_energy_kJ_per_mol": 335.0, "entropy_at_298_K_J_per_mol_K": 498, "strongest_harmonic_infrared_bands_[cm⁻¹,km/mol]": [[281, 59], [1298, 283], [3053, 55], [3138, 55], [3141, 48]], "atoms_Å": "Nb 0.000 0.000 0.000; C 1.031 3.764 -0.107; C -0.251 3.092 -0.593; C -1.461 3.638 0.159; C -0.417 3.283 -2.098; N -0.143 1.682 -0.325; H 0.984 4.837 -0.298; H 1.162 3.607 0.965; H 1.898 3.355 -0.626; H -2.374 3.143 -0.175; H -1.562 4.710 -0.020; H -1.352 3.471 1.231; H 0.437 2.864 -2.633; H -1.322 2.786 -2.449; H -0.490 4.346 -2.335; I 1.381 -1.234 -1.922; I -1.114 -0.617 2.346"}}, {"species": "I", "name": "iodine atom", "formula": "I", "smiles": "[I]", "spin": "doublet", "⟨S²⟩_in_ωB97M-V": 0.753}], "notes_on_the_results": {"doubts": ["ωB97M-V's reaction energy is 25 kJ/mol below CCSD(T)'s 342 (both electronic), so the main value is unsure."]}, "run_times": ["search over shapes, conformers and spins, with the learned potential OrbMol-v2, 2 runs (17 to 18 atoms): 77 to 95 s each on 4 vCPUs (AMD EPYC).", "PBE0-D3(BJ) relaxations and vibrations, in the DFT code (18 atoms): 827 s on 16 vCPUs (AMD EPYC).", "single points in four functionals, with PBE0's charges and bond orders, in the DFT code (18 atoms): 206 s on 16 vCPUs (AMD EPYC).", "PBE0-D3(BJ) relaxations and vibrations, in the DFT code (17 atoms): 3,002 s on 8 vCPUs (AMD EPYC).", "single points in four functionals, with PBE0's charges and bond orders, in the DFT code (17 atoms): 592 s on 8 vCPUs (AMD EPYC).", "PBE0-D3(BJ) relaxations and vibrations, in the DFT code (1 atoms): 6 s on 4 vCPUs (AMD EPYC).", "single points in four functionals, with PBE0's charges and bond orders, in the DFT code (1 atoms): 7 s on 4 vCPUs (AMD EPYC).", "PBE0 single points without and with spin–orbit coupling, in the DFT code, 2 runs (17 to 18 atoms): 59 to 198 s each on 8 vCPUs (AMD EPYC).", "CCSD(T) in a triple-zeta basis, and MP2 in a quadruple-zeta one, in the DFT code, 2 runs (17 to 18 atoms): 39 to 121 s each on one H200.", "PBE0 single points without and with spin–orbit coupling, in the DFT code (1 atoms): 4 s on 4 vCPUs (AMD EPYC).", "CCSD(T) in a triple-zeta basis, and MP2 in a quadruple-zeta one, in the DFT code (1 atoms): 5 s on 4 vCPUs (AMD EPYC).", "PBE0-D3(BJ) single points of the two unrelaxed fragments, in the DFT code (17 atoms): 48 s on 8 vCPUs (AMD EPYC)."]}